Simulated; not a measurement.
{"formula": "Cr3SeBr7", "space_group": "P3m1", "property": "one free layer's structure and bands, and the energy to peel it off the crystal", "method": {"name": "r²SCAN+U+rVV10 (U = 1 eV on Cr), with HSE06 for the gap that is marked so", "program": "dft", "known_error": "Layers with moments or a Hubbard U are all but untested against measurement, and in our tests of r²SCAN+rVV10 on others its exfoliation energies lay within the wide scatter of measurements for three crystals and 35% under the one measurement for a fourth, the gaps of 11 monolayers were on average a fifth narrower than tunnelling spectra give on a substrate (which itself narrows them), and the ionisation energies of three dichalcogenides were within 0.15 eV of the usual values on a substrate, so that with the narrow gaps their affinities came out 0.4 to 0.6 eV too large, while wide-gap BN's ionisation energy was 1.5 eV too small. Those tests were all without HSE06."}, "notes": ["The layer is polar, so its ionisation energies and affinities are for its lower face and then its upper one, by the heights in its structure.", "The layer's gap and levels depend on the Hubbard U, and on the program: in our tests on three such layers, two programs' gaps differed by 0.03 to 0.5 eV.", "The layer's values leave out spin–orbit coupling.", "The free layer keeps the order of spins that it has within the crystal, and no other was tried.", "The shortest contact between the crystal's layers is Br–Br.", "The layer was relaxed with about 14 Å of vacuum between its images, keeping its symmetry, and wasn't tested for distortions or unstable vibrations. Its cell is converged to about 0.3% by its stress, with any steps made between relaxations in fixed cells.", "The space group and the ground state are the bulk crystal's, as are the sizes of the errors in the later notes, though their warnings about the method hold for the layer too.", "The remaining notes are on the crystal's structure and ground state.", "In our tests on five chlorides and bromides, the gap in r²SCAN with a U was up to 1.5 eV too narrow.", "r²SCAN+U+rVV10 can choose the wrong magnetic order, or give one to a crystal that really has none."], "caution": "Some of these results are doubtful; see the notes after them.", "values": {"exfoliation_energy_meV_per_Å2": 14.9, "exfoliation_energy_meV_per_atom": 62, "layer_band_gap_eV": 1.73, "layer_gap_is_direct": false, "layer_least_direct_gap_within_one_spin_eV": 1.93, "layer_valence_top_at": "Γ", "layer_conduction_bottom_at": "M", "layer_band_gap_hse06_eV": 2.62, "layer_ionisation_energy_eV": [6.72, 6.9], "layer_electron_affinity_eV": [4.99, 5.17], "layer_step_in_vacuum_level_eV": 0.18, "layer_magnetic_order": "ferromagnetic", "layer_net_moment_μB_per_formula_unit": 9.0, "layer_thickness_between_outermost_nuclei_Å": 2.92, "layer_strain_when_freed_percent": 0.0, "layer_spacing_in_the_crystal_Å": 6.07, "shortest_contact_between_layers_Å": 3.77}, "structure": {"free_layer": {"layer_group_in_its_standard_setting": "p3m1", "cell": {"a": 7.299, "b": 7.299, "gamma": 120.0}, "columns": ["element", "x", "y", "height_Å", "moment_within_its_sphere_μB"], "atoms": [["Cr", 0.3273, 0.1636, 0.065, 2.96], ["Cr", 0.8364, 0.1636, 0.065, 2.96], ["Cr", 0.8364, 0.6727, 0.065, 2.96], ["Se", 0.0, 0.0, 1.444, -0.24], ["Br", 0.6667, 0.3333, -1.462, -0.03], ["Br", 0.1618, 0.3236, -1.38, -0.06], ["Br", 0.1618, 0.8382, -1.38, -0.06], ["Br", 0.6764, 0.8382, -1.38, -0.06], ["Br", 0.5049, 0.0098, 1.462, -0.06], ["Br", 0.5049, 0.4951, 1.462, -0.06], ["Br", 0.9902, 0.4951, 1.462, -0.06]], "relaxed_in": "r²SCAN+U+rVV10 (U = 1 eV on Cr)"}, "bulk_crystal": {"cell": {"a": 7.299, "c": 6.068}, "sites": [["Cr", "3d", 0.1636, 0.8364, 0], ["Se", "1a", 0, 0, 0.2269], ["Br", "1b", "1/3", "2/3", 0.7516], ["Br", "3d", 0.4959, 0.5041, 0.2305], ["Br", "3d", 0.8378, 0.1622, 0.7618]], "relaxed_in": "r²SCAN+U+rVV10 (U = 1 eV on Cr)", "starting_structure": "a calculated one, made by putting other elements into a structure from the Materials Project or the Crystallography Open Database and relaxing it with the learned potential PET-OMat"}}, "ground_state": {"method": "r²SCAN+U+rVV10", "program": "dft", "energy_above_hull_meV_per_atom": 12, "magnetic_order": "ferromagnetic"}, "notes_on_the_results": {"notes": ["Where the edges lie is less sure than the gap, since other valleys may come close.", "In HSE06, by the DFT code, at the same positions and without spin–orbit coupling or a dipole correction, the layer's gap is 2.62 eV. The crystal's gap in HSE06 is 2.41 eV."]}, "run_times": {"this_property": ["r²SCAN+U+rVV10 single point, 6 runs (11 atoms, spin-polarised): from 12 s (80 k-points) to 29 s (16 k-points, cell with vacuum) on 4 vCPUs, summing to 1.8 min.", "r²SCAN+U+rVV10 single point, 3 runs (11 atoms, 80 k-points, spin-polarised): 10 to 17 s each on 16 vCPUs (AMD EPYC), summing to 40 s.", "r²SCAN+U+rVV10 relaxation in a fixed cell (11 atoms, 16 k-points, spin-polarised, cell with vacuum, 4 steps): 16 s on 16 vCPUs (AMD EPYC).", "r²SCAN+U+rVV10 single point with band energies, 2 runs (11 atoms, 16 k-points, spin-polarised, cell with vacuum): 12 s (bands at 14 k-points) and 15 s (bands at 11 k-points) on 16 vCPUs (AMD EPYC).", "HSE06 single point with band energies, 2 runs (11 atoms, spin-polarised): 47 s (9 k-points, bands at 2 k-points, cell with vacuum) and 69 s (36 k-points, bands at 5 k-points) on 16 vCPUs (AMD EPYC).", "Together these used 60 vCPU-minutes."]}}